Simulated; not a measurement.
{"formula": "K2AuVSe4", "space_group": "Fddd", "property": "electric field gradients and quadrupole couplings", "method": {"name": "r²SCAN+rVV10", "program": "dft", "known_error": "These runs use's own PAW data, which differ from the ground state's."}, "notes": ["The gradients are for atoms at rest. Vzz is the tensor's principal value of largest size. A coupling is the size of eQVzz/h, for the isotope's tabulated quadrupole moment Q (Stone, IAEA, INDC(NDS)-0833, 2021).", "Spin–orbit coupling is left out, which can move the gradients at and beside Au. In our tests it moved some heavy elements' by next to nothing, and Bi's in Bi₂Se₃ by over half."], "caution": "The crystal's structure or ground state is in some doubt; see the notes after the results.", "structure": {"origin_choice": 2, "cell": {"a": 5.823, "b": 13.254, "c": 22.924}, "sites": [["K", "16g", 0.125, 0.125, 0.4413], ["Au", "8a", 0.125, 0.125, 0.125], ["V", "8b", 0.125, 0.125, 0.625], ["Se", "32h", 0.087, 0.2706, 0.9351]], "relaxed_in": "r²SCAN+rVV10", "starting_structure": "a calculated one, made by putting other elements into a structure from the Materials Project or the Crystallography Open Database and relaxing it with the learned potential PET-OMat"}, "values": {"sites": {"K": {"Vzz_1e21_V_per_m2": 0.49, "asymmetry": 0.23, "isotope": "39K", "quadrupole_coupling_size_MHz": 0.708, "highest_NQR_line_MHz": 0.357}, "Au": {"Vzz_1e21_V_per_m2": -12.0, "asymmetry": 0.14, "Vzz_axis": "along a", "isotope": "197Au", "quadrupole_coupling_size_MHz": 159, "highest_NQR_line_MHz": 79.8}, "V": {"Vzz_1e21_V_per_m2": -1.06, "asymmetry": 0.59, "isotope": "51V", "quadrupole_coupling_size_MHz": 1.33, "highest_NQR_line_MHz": 0.275}, "Se": {"Vzz_1e21_V_per_m2": 15.4, "asymmetry": 0.78}}}, "ground_state": {"method": "r²SCAN+rVV10", "program": "dft", "energy_above_hull_meV_per_atom": 13, "magnetic_order": "none"}, "notes_on_the_results": {"notes": ["By Löwdin's projections in the DFT code, Au's d orbitals hold 9.68 electrons, and dxy + dx²−y² − (dxz + dyz)/2 − dz² is +0.05, with z along the axis of Vzz. These counts move charge from anions to cations, so they compare only between sites with like neighbours, and to about 0.03 electron. A positive imbalance makes Vzz more positive, but uneven p orbitals, which aren't counted, often outweigh it.", "The gradient at Au is less sure than the known error says. Those of linear gold(I) were 11 to 38% too small, and those of square-planar gold(III) up to 1.9 mm/s off, most of all where the measured one is near zero.", "The remaining notes are on the crystal's structure and ground state.", "At its size, the gap in r²SCAN+rVV10 is typically 20 to 40% too narrow, by our tests, and can be under half the real one."]}, "run_times": {"this_property": ["r²SCAN+rVV10 single point with electric field gradients (16 atoms, 120 k-points): 35 s on 4 vCPUs (Intel Xeon).", "r²SCAN+rVV10 single point (16 atoms, 120 k-points): 26 s on 16 vCPUs (Intel Xeon).", "Together these used 9.3 vCPU-minutes."]}}